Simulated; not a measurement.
{"formula": "YbTaF7", "space_group": "P2_1/m", "property": "effective masses", "method": {"name": "r²SCAN without spin–orbit coupling or phonons, as the bare bands' conductivity masses, averaged over each edge's carriers at 300 K", "program": "The DFT code and BoltzTraP2 26.3.1"}, "notes": ["A carrier's mass is the harmonic mean over directions.", "The distance to the next band is the least at one k-point, among the states within 0.1 eV of the edge.", "Spin–orbit coupling on its heavy atoms can change the masses markedly.", "Values are capped at 50 mₑ. A heavier mass is only rough, and the interpolation's noise can make it far too light.", "r²SCAN puts ytterbium's filled 4f states too high, so the holes here may be theirs where a real crystal's aren't.", "Coordinates of k are in the reciprocal axes of the conventional cell.", "The remaining notes are on the crystal's structure and ground state.", "r²SCAN binds trivalent Yb too weakly, by about 0.6 eV for each Yb atom beyond its usual error, and divalent YbCl₂ by 0.4, in our tests against measurement.", "r²SCAN puts ytterbium's filled 4f states too high, so the real gap may be much wider than r²SCAN's.", "The ground state's two gaps alone don't show whether spin–orbit coupling has inverted the bands.", "With spin–orbit coupling a gap in r²SCAN is usually too narrow, unless the bands are inverted, so it needn't be nearer the real one than the gap without."], "caution": "Some of these results are doubtful; see the notes after them.", "structure": {"cell": {"a": 4.766, "b": 7.025, "c": 6.499, "beta": 94.09}, "sites": [["Yb", "2e", 0.0301, 0.25, 0.3174], ["Ta", "2e", 0.4746, 0.25, 0.7805], ["F", "2e", 0.1702, 0.25, 0.961], ["F", "2e", 0.6019, 0.25, 0.4953], ["F", "2e", 0.6662, 0.25, 0.0609], ["F", "4f", 0.1913, 0.074, 0.6325], ["F", "4f", 0.312, 0.5167, 0.2177]], "relaxed_in": "r²SCAN", "starting_structure": "a guess, made by putting other elements into another crystal's structure, and relaxing or resizing it with learned potentials"}, "values": {"electron_mass_mₑ": 13, "electron_masses_by_direction_mₑ": {"at 11° from the normal to the ab plane": 8.0, "at 11° from a": 15, "along b": 25}, "electron_density_of_states_mass_mₑ": 15, "effective_density_of_conduction_states_at_300_K_per_cm3": 1.5e+21, "conduction_bottom_at": "near k = (0.5, 0.33, −0.5)", "distance_to_the_next_conduction_band_eV": 0.0, "hole_mass_mₑ": "over 50", "hole_masses_by_direction_mₑ": {"at 7° from [101]": "over 50", "along b": "over 50", "at 11° from [10−1]": "over 50"}, "hole_density_of_states_mass_mₑ": "over 50", "valence_top_at": "zone-boundary point k = (0, 0.5, 0)", "distance_to_the_next_valence_band_eV": 0.0}, "ground_state": {"method": "r²SCAN", "program": "dft", "energy_above_hull_meV_per_atom": 0, "magnetic_order": "none"}, "notes_on_the_results": {"notes": ["The valence band comes within 0.02 eV of its top at a point near k = (0.5, 0.33, −0.5) too.", "Holes, whose edge lies at the zone-boundary point k = (0, 0.5, 0): 480 mₑ at 7° from [101], 630 along b and 740 at 11° from [10−1], with a harmonic mean of 600. Their band comes within 0.02 eV of that edge at a point near k = (0.5, 0.33, −0.5), where the gap counts as direct. Their density-of-states mass, with all bands and valleys, is 130 mₑ. Two bands meet at the edge, to within 5 meV.", "The gap of these bands, 0.35 eV, is well under HSE06's, 1.55, so their edges may be other states than the real ones, or have other shapes.", "A check of the slopes at some points suggests that the interpolation makes the holes about 11% too heavy."], "on_the_method": {"known_error": "We have no test on bands as narrow as its electrons' and holes', whose masses depend strongly on the functional, and whose real carriers often hop as small polarons."}}, "run_times": {"this_property": ["r²SCAN single point with band energies, 4 runs (18 atoms, 112 k-points): from 12 s (bands at 78 k-points) to 38 s (bands at 320 k-points) on 16 vCPUs (Intel Xeon), summing to 96 s.", "r²SCAN single point with band energies (18 atoms, 112 k-points, bands at 2 k-points): 24 s on 4 vCPUs (Intel Xeon).", "BoltzTraP2, band interpolation and Boltzmann transport (18 atoms, 18 bands, 326 irreducible k-points): 8 s on 4 vCPUs (Intel Xeon).", "Together these used 28 vCPU-minutes."]}}